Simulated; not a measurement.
{"material": "amorphous Ga₁₇Te₅₀S₃₃", "nominal_atomic_percent": {"Ga": 17.0, "S": 33.0, "Te": 50.0}, "how_its_cells_were_made": "A learned potential (a NEP) cooled 6 melts of about 100 atoms (starting temperature 1200 K) at 0.7 K/ps, under 0.3 GPa, and another, PET-MAD, annealed them. VASP, in r²SCAN+rVV10 without spin, then relaxed each glass's atoms and volume at 0 K. The melts were cooled under a load, which was chosen to bring six trial glasses near their measured densities. So fast a quench leaves more disorder than a real glass has, and the composition may really crystallise or unmix.", "caution": "Some of these results are doubtful; see the notes after them.", "cell": "Number 5 of 6. One cell's values scatter about the glass's.", "atoms_in_the_cell": {"Ga": 16, "S": 32, "Te": 48}, "structure": {"method": "A learned potential's quench, last relaxed in r²SCAN+rVV10 by our DFT code.", "cubic_cell_side_angstrom": 14.312, "positions_angstrom": {"Ga": [[4.94, 9.67, 7.74], [5.61, 0.96, 0.96], [4.51, 0.45, 11.95], [6.26, 12.07, 2.94], [1.04, 9.18, 10.58], [6.75, 7.23, 9.77], [1.95, 10.57, 2.83], [3.34, 6.48, 9.35], [3.97, 9.72, 11.26], [5.59, 3.66, 9.1], [5.66, 6.4, 6.59], [3.08, 13.65, 2.84], [3.38, 11.33, 5.48], [5.54, 8.94, 4.38], [6.09, 11.88, 13.02], [2.68, 4.14, 6.94]], "S": [[3.2, 9.33, 4.41], [7.54, 6.71, 7.77], [6.46, 10.01, 6.14], [0.5, 9.01, 2.08], [2.06, 1.95, 6.53], [2.7, 7.68, 11.21], [5.61, 13.02, 11.12], [1.22, 13.87, 4.19], [5.69, 1.87, 13.21], [3.84, 7.6, 7.42], [2.22, 11.04, 10.74], [5.0, 4.13, 6.93], [3.38, 11.29, 7.68], [2.77, 11.99, 1.38], [2.21, 4.77, 4.83], [7.34, 2.02, 2.0], [4.65, 12.94, 4.42], [6.25, 13.07, 0.78], [1.76, 5.01, 8.8], [5.22, 5.54, 10.39], [11.1, 10.46, 0.47], [0.3, 8.49, 8.51], [1.16, 11.88, 4.71], [7.59, 2.66, 9.13], [5.77, 6.69, 4.38], [3.73, 1.35, 2.13], [7.83, 13.13, 4.22], [5.82, 9.43, 9.87], [2.62, 13.76, 12.7], [8.15, 10.95, 12.7], [4.55, 10.26, 13.37], [6.3, 9.9, 2.44]], "Te": [[3.17, 3.59, 13.38], [1.59, 8.38, 0.04], [13.63, 9.42, 12.57], [0.16, 4.89, 1.66], [11.1, 7.69, 4.84], [6.26, 2.73, 4.06], [12.24, 6.76, 1.49], [8.53, 7.24, 11.67], [13.43, 13.14, 14.08], [12.99, 0.33, 2.22], [3.13, 0.42, 7.99], [9.24, 11.93, 0.35], [3.55, 2.2, 10.14], [6.02, 7.82, 13.52], [8.28, 4.3, 4.99], [9.67, 8.38, 0.97], [12.17, 7.01, 12.92], [10.86, 4.39, 0.01], [6.79, 5.15, 13.46], [12.54, 12.22, 11.23], [12.89, 4.68, 6.43], [13.32, 0.92, 8.19], [0.37, 6.28, 5.12], [11.91, 13.81, 6.17], [10.07, 12.03, 7.25], [10.4, 1.21, 1.95], [4.01, 7.29, 1.29], [13.52, 2.57, 11.94], [1.06, 0.89, 13.79], [12.96, 9.72, 5.15], [0.77, 13.45, 9.28], [8.15, 13.06, 8.99], [12.95, 6.45, 9.61], [9.76, 0.3, 12.98], [9.98, 2.23, 5.81], [10.75, 7.58, 8.52], [11.51, 0.4, 10.65], [10.03, 13.1, 3.35], [8.99, 8.99, 3.61], [12.13, 3.05, 4.26], [13.1, 10.27, 7.86], [0.61, 4.89, 13.22], [8.54, 5.38, 1.26], [7.11, 0.87, 7.55], [3.93, 4.56, 1.59], [11.29, 3.86, 10.32], [9.36, 3.06, 12.2], [9.83, 9.41, 10.34]]}}, "density": {"method": "The volume that VASP's r²SCAN+rVV10 gave after the learned potential's quench.", "known_error": "It was about 4% under the measured density in 32 chalcogenide glasses and films.", "g_per_cm3": 4.68}, "thermal_conductivity": {"method": "Calculated by the harmonic theory of Allen and Feldman, in r²SCAN+rVV10 without spin, by our plane-wave PAW DFT code. That relaxed the cell's atoms again at its volume, to 0.003 eV/Å, and found its force constants by perturbation theory, at 420 eV and Γ. They were interpolated to 4×4×4 wavevectors. The long-ranged forces of the Born charges are left out in this cell, where the filled and empty levels at that k-point, which may be a defect's, lie within 0.5 eV, and the levels there are smeared by 0.05 eV. A mode's diffusivity sums its couplings to the others by the heat flux, and we gave that sum's delta function a Gaussian's standard deviation of 0.4 meV, which is four spacings of the lower half of the modes. The modes have Bose–Einstein statistics, and the structure is frozen at every temperature. Anharmonicity, the long free paths of sound waves, any electrons' heat and a film's interfaces are left out.", "known_error": "It usually reads low, and it failed its check on changes. For about 35 chalcogenide glasses and films at room temperature, it gave a median of about 0.75 of the measured value, and 0.6 to 1.15 for eight in ten. Most bulk selenides read about 0.7, as did Ge₂Sb₂Te₅, the best-measured film, while one laboratory's films and two Te-rich glasses mostly read high. It followed the changes among bulk Ge–Ga–Se glasses, but among like tellurides it did worse than assuming none. Other temperatures are unchecked, and many such glasses soften or crystallise below 600 K.", "cautions": ["Some of these results are doubtful; see the notes after them."], "at_300_k_w_per_m_k": 0.148, "along_x_y_and_z_at_300_k_w_per_m_k": [0.131, 0.157, 0.155], "by_temperature_w_per_m_k": {"100 K": 0.134, "150 K": 0.142, "200 K": 0.145, "250 K": 0.147, "300 K": 0.148, "400 K": 0.149, "500 K": 0.149, "600 K": 0.149}, "notes_on_the_results": {"cautions": ["In this cell, some interpolated modes away from Γ are imaginary, and are left out."]}}, "notes_on_the_results": {"caution": ["Some or all of this glass's cells have partly unmixed, into domains about as wide as a cell. So the values can depend on the cell's size, and needn't be a uniform glass's. "]}, "run_times": ["r²SCAN+rVV10 relaxation, perturbation theory and Allen–Feldman sums in our DFT code (96 atoms): 2,534 s on 16 vCPUs (AMD EPYC)."]}